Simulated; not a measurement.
{"formula": "CaLa2Cu2O6", "space_group": "I4/mmm", "property": "magnetic ordering temperature, exchange couplings and magnons", "method": {"name": "r²SCAN linear response, with a classical Monte Carlo", "program": "The DFT code and UppASD 6.0.2"}, "notes": ["The spins are turned slightly, with all the electrons free to relax, and the energy is mapped on E = −Σ J e·e over pairs of unit vectors, so a positive J favours parallel spins.", "The Curie–Weiss temperature is much rougher than an ordering temperature, and can have the wrong sign where couplings compete.", "A coupling's neighbours are the number of such pairs that an atom of its first site has, on average.", "With the same couplings, quantum spins S would have mean-field and Curie–Weiss temperatures (S + 1)/S times as large as these classical ones.", "The remaining notes are on the crystal's structure and ground state.", "r²SCAN can choose the wrong magnetic order, or give one to a crystal that really has none."], "caution": "Some of these results are doubtful; see the notes after them.", "values": {"neel_temperature_K": 303, "mean_field_temperature_K": 493, "curie_weiss_temperature_K": -314, "model_keeps_the_order": true, "magnon_bandwidth_meV": 547, "fastest_magnon_speed_km_per_s": 180, "mean_spins_with_what_they_induce_μB": {"Cu": 0.62}, "chief_couplings": [{"pair": "Cu–Cu", "distance_Å": 3.1, "neighbours": 1, "spins": "opposed", "J_meV": -2.2}, {"pair": "Cu–Cu", "distance_Å": 3.8, "neighbours": 4, "spins": "opposed", "J_meV": -22.4}, {"pair": "Cu–Cu", "distance_Å": 4.91, "neighbours": 4, "spins": "parallel", "J_meV": 0.45}, {"pair": "Cu–Cu", "distance_Å": 5.38, "neighbours": 4, "spins": "parallel", "J_meV": 7.8}, {"pair": "Cu–Cu", "distance_Å": 7.61, "neighbours": 4, "spins": "parallel", "J_meV": -3.0}, {"pair": "Cu–Cu", "distance_Å": 8.51, "neighbours": 8, "spins": "opposed", "J_meV": -1.6}, {"pair": "Cu–Cu", "distance_Å": 10.76, "neighbours": 4, "spins": "parallel", "J_meV": 1.1}, {"pair": "Cu–Cu", "distance_Å": 11.41, "neighbours": 4, "spins": "opposed", "J_meV": 0.09}, {"pair": "Cu–Cu", "distance_Å": 11.41, "neighbours": 16, "spins": "half opposed", "J_meV": 0.0}]}, "structure": {"cell": {"a": 3.804, "c": 19.385}, "sites": [["Ca", "2a", 0, 0, 0], ["La", "4e", 0, 0, 0.1749], ["Cu", "4e", 0, 0, 0.42], ["O", "4e", 0, 0, 0.295], ["O", "8g", 0, 0.5, 0.0818]], "relaxed_in": "r²SCAN", "starting_structure": "a calculated one from the Open Quantum Materials Database"}, "ground_state": {"method": "r²SCAN", "program": "dft", "energy_above_hull_meV_per_atom": 9, "magnetic_order": "antiferromagnetic"}, "notes_on_the_results": {"notes": ["In this calculation it is an insulator.", "All of one atom's couplings add up to: Cu +127 meV. In such a sum each counts as positive where it favours this order. The model fades them out between 7 and 14 Å, and each sum is of the faded ones, though the chief couplings are given whole. In the model, parallel spins lie 104 meV per spin above this order, with the structure held.", "In the model this order is stable against every small turn, so no spiral, canting or other order lies lower.", "In one direction its order has next to no stiffness, since its layers or chains are hardly coupled or since couplings cancel, and a lone layer or chain of such spins never quite orders. So the Monte Carlo's figure is only an estimate: the temperature at which the order spreads across the finite sample that was simulated, or across one of its layers. Whether and where the real crystal orders would depend on its anisotropy and on quantum fluctuations, which are left out.", "The magnons are from linear spin-wave theory without anisotropy. The long waves' speed in the slowest direction couldn't be settled.", "The response is on a k-mesh of 100 points, with a smearing of 0.05 eV.", "On Cu, r²SCAN's magnons are probably too high, as Sr₂CuO₂Cl₂'s are by nearly half.", "The remaining notes are on the crystal's structure and ground state.", "Without a U, the gap in r²SCAN of a compound with moments on an open d shell can be several times too narrow."]}, "run_times": {"this_property": ["r²SCAN single point (22 atoms, 75 k-points, spin-polarised, light settings): 10 s on 16 vCPUs (AMD EPYC).", "r²SCAN single point with exchange couplings (22 atoms, 100 k-points, spin-polarised): 3.9 min on 16 vCPUs (Intel Xeon).", "UppASD, classical Heisenberg Monte Carlo temperature scan with the model's ground state and spin waves (4 spins and 330 couplings per cell, supercells of some thousands of spins): 6.4 min on 2 vCPUs (AMD EPYC).", "Together these used 78 vCPU-minutes."]}}